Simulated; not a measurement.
{"formula": "Y4SbS2", "space_group": "Cmcm", "property": "Mössbauer parameters", "of": {"nucleus": "121Sb"}, "method": {"name": "r²SCAN", "program": "dft", "known_error": "In our tests its isomer shifts missed 16 measured ones by 0.5 mm/s on average, and its quadrupole couplings missed 83 measured ones of various elements, three of them Sb's, by 10% in the median."}, "notes": ["The parameters are for atoms at rest. Velocities are for the γ ray of 37.13 keV. The coupling is eQVzz, for the ground level's tabulated quadrupole moment Q of −543 mb (Stone, IAEA, INDC(NDS)-0833, 2021).", "The isomer shift is against InSb, from the density at the nucleus by a straight line that is fitted to the measured shifts of 16 sites. In our tests that line put InSb itself at +0.47 mm/s, and not at zero. How well it ranks similar crystals hasn't been tested.", "Spin–orbit coupling is left out, which can move the gradients at and beside Sb. In our tests it moved some heavy elements' by next to nothing, and Bi's in Bi₂Se₃ by over half."], "values": {"sites": {"Sb": {"isomer_shift_mm_per_s": 1.63, "quadrupole_coupling_mm_per_s": 6.18, "Vzz_1e21_V_per_m2": -14.1, "asymmetry": 0.78, "Vzz_axis": "along a"}}}, "structure": {"cell": {"a": 4.055, "b": 12.889, "c": 13.283}, "sites": [["Y", "4a", 0, 0, 0], ["Y", "4c", 0, 0.4339, 0.25], ["Y", "8f", 0, 0.2653, 0.6152], ["Sb", "4c", 0, 0.1103, 0.25], ["S", "8f", 0, 0.3675, 0.0596]], "relaxed_in": "r²SCAN", "starting_structure": "a calculated one from the Alexandria database"}, "ground_state": {"method": "r²SCAN", "program": "dft", "energy_above_hull_meV_per_atom": 10, "magnetic_order": "none"}, "notes_on_the_results": {"notes": ["By Löwdin's projections, Sb's valence shell holds 1.50 s and 3.92 p electrons, of which the p orbital along the axis of Vzz holds 1.34 electrons, and the two across it 1.29 each on average. These counts move charge from anions to cations, so they compare only between sites with like neighbours, and to about 0.03 electron. In our tests an imbalance of under 0.2 electron followed the gradient poorly. In a few test crystals an s electron was worth about −19 mm/s of shift, and a p electron +1."]}, "run_times": {"this_property": ["r²SCAN single point with electric field gradients, 2 runs (14 atoms): 11 s (288 k-points) and 19 s (576 k-points) on 16 vCPUs (AMD EPYC).", "r²SCAN single point (14 atoms, 288 k-points): 12 s on 16 vCPUs (AMD EPYC).", "Together these used 11 vCPU-minutes."]}}